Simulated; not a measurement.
{"film": "amorphous InGaZnO₄ (cooled at 3 K/ps)", "defect": "an oxygen vacancy", "method": "Plane-wave PAW DFT in VASP 6.6.1, with the potentials In_d, Ga_d_GW, Zn, O and H, at 450 eV, in a periodic amorphous cell of about 72 metal atoms, made self-consistent at the one k-point (¼, ¼, ¼). Each run begins with a rough one in PBEsol, which in a charged cell gives a BRMIX warning, as it starts from neutral atoms. Every run is a single point at a structure that r²SCAN relaxed in our DFT code, in a cell that a learned potential had quenched. A defect's structure is a minimum from a search about one site. It needn't be the lowest there, nor its charge the stable one. The cell has one defect for about 100 O, and a uniform background cancels any charge. Its O are matched to the perfect film's by the least movement, which also names any vacant site, and a distance from the defect is from the nearest of that site and its H. r²SCAN and LAK are meta-GGAs, and HSE06 is a screened hybrid. A quadrupole coupling, as NMR sees it, is C_Q = eQV_zz/h, where V_zz is the largest principal value in size of the electric field gradient at the nucleus, with the atoms at rest and no spin. η is that tensor's asymmetry, from 0 to 1, and near 1 the sign of C_Q means little. Q is 2.85783 for ²H, −25.58 for ¹⁷O, 772 for ¹¹⁵In, 107 for ⁷¹Ga and 122 for ⁶⁷Zn, in mb (Pyykkö, Mol. Phys. 116, 1328, 2018), the last good to 8%. The cores are frozen, so their polarisation is left out. The atoms described are any H, any hydroxyl's O, the nearest metal to any H on metal and, where electrons are trapped, the nearby metal or pair of metals whose spheres gain most s electrons in r²SCAN. Beside an H, those must also match the metals that hold the electrons in our DFT code. If that leaves no O or no metal, the most changed one is added, which is that within 4 Å whose 1s level the defect moves most, up or down. In, Ga and Zn count as bonded to O within 2.65, 2.35 and 2.5 Å, and to H within 2.45, 2.2 and 2.25, and H to O within 1.3.", "film's_making": "The film is modelled by 8 cubic, periodic and stoichiometric cells of 168 atoms, with no surface and no hydrogen of their own. A learned potential cooled each from a melt, at 3 K/ps from 1,900 to 700 K, at no pressure. r²SCAN relaxed the cells to zero pressure, though a cube keeps a shear stress of about 1 GPa, and aged them: it put a vacancy (neutral, and +2) or a proton at each O, or a hydride beside each metal atom, relaxed, undid that and relaxed again, and kept any form that was over 0.04 eV lower with no O–O or metal–metal bond. A wider search can still find lower ones. A sputtered or ALD film isn't made so, and its structure may differ.", "known_errors": "Against PySCF's r²SCAN with all electrons in 11 small molecules, the gradients at In, Ga and Zn were on average 10 to 12% too small with the usual potentials, and 2 to 4% with semicore ones, which free the next s and p shells. With either they were about 4% too small at O, and 3% too large at H. In four cells of amorphous InGaZnO₄, semicore potentials raised In's by 10%, Ga's by 9% and Zn's by 4%. No value here is corrected for that. In five defects' cells with the usual potentials, a cutoff of 600 eV or four k-points moved an element's in r²SCAN by under 1% on average. No larger cell was tried, and no second code has repeated a film.", "lab_check": "Against seven measured couplings of Zn, Ga and O in crystalline oxides and hydroxides, r²SCAN's median miss was 20%, which misses our bar of 15%, LAK's 20% and HSE06's 18%. r²SCAN's were 20 to 26% too small at three Ga, 43% at the one Zn, and up to 17% too large at three O. With semicore potentials, which we tried afterwards, its median miss was 18%. We found none at In or H, or in a film.", "series": "Quadrupole couplings: oxygen vacancies in amorphous InGaZnO₄ (cooled at 3 K/ps)", "cell": {"name": "cell 5, site 127", "atoms_with_no_defect": "In24 Ga24 Zn24 O96", "side_Å": 12.88, "film's_density_g/cm³": 5.88}, "charge": "+2", "metals_about_the_vacant_site_in_the_perfect_film": "InGaZn", "atoms_within_4_Å_of_the_defect_or_described_below,_by_their_numbers_in_this_cell,_xyz_in_Å": "the vacant site: 0.00 0.00 0.00; O 129: 0.33 1.13 1.36; Ga 28: 1.84 1.04 0.44; In 3: -0.98 -0.44 2.00; Zn 52: 0.37 -0.26 -2.28; O 110: -1.46 -0.80 -2.12; O 114: 1.63 1.78 -1.28; Zn 69: -1.12 2.34 0.89; O 128: 2.72 -0.57 0.62; O 131: -1.23 2.35 -1.11; O 103: 2.00 -1.02 -2.08; O 113: 0.67 -1.99 2.35; O 122: 0.35 -3.13 -0.26; O 116: -2.32 1.12 1.88; O 118: -1.83 -2.30 1.28; Zn 60: -2.69 1.04 -1.44; In 17: 2.26 -2.42 -0.60; Ga 44: 0.16 2.51 -2.28; O 79: -3.69 -0.22 -0.24; In 0: -2.98 -2.04 -1.01; O 89: -0.05 1.18 -3.57; Ga 41: -0.23 -3.58 1.56; In 15: 2.70 -1.32 2.60", "nuclei": [{"nucleus": "¹⁷O of atom 129", "is": "the most changed O within 4 Å", "neighbours_(and_how_many_O_each_metal_has)": "Ga at 1.77 Å (4 O), Zn at 1.94 Å (4 O), In at 2.15 Å (5 O)", "from_the_defect_Å": 1.8, "in_the_perfect_film": "Ga at 1.85 Å (4 O), Zn at 1.90 Å (4 O), Zn at 2.07 Å (5 O)", "moved_from_there_Å": 0.99, "in_the_perfect_film_in_r²SCAN": {"C_Q_MHz": 4.73, "η": 0.33}, "C_Q_MHz": {"r²SCAN": 4.15, "LAK": 3.9, "HSE06": 4.33}, "η": {"r²SCAN": 0.76, "LAK": 0.7, "HSE06": 0.79}}, {"nucleus": "⁶⁷Zn of atom 52", "is": "the most changed metal within 4 Å", "neighbours": "O at 1.82, 1.91 and 1.98 Å; nearest metal Ga at 2.78 Å", "from_the_defect_Å": 2.32, "in_the_perfect_film": "O at 1.87, 1.95, 1.96 and 2.12 Å; nearest metal Ga at 2.85 Å", "moved_from_there_Å": 0.44, "in_the_perfect_film_in_r²SCAN": {"C_Q_MHz": 28.8, "η": 0.75}, "C_Q_MHz": {"r²SCAN": 50.4, "LAK": 51.1, "HSE06": 51.1}, "η": {"r²SCAN": 0.62, "LAK": 0.61, "HSE06": 0.67}}], "other_atoms_within_4_Å": {"columns": "the atom (and its neighbours), its distance from the defect in Å, C_Q in MHz in the perfect film in r²SCAN, the same here in r²SCAN, LAK and HSE06, and η here in r²SCAN", "rows": ["Ga 28 (4 O) 2.16 -9.9 30.0 30.1 31.2 0.51", "In 3 (5 O) 2.27 185 236 233 250 0.61", "O 110 (InZn4) 2.69 -2.10 -2.85 -2.68 -3.01 0.93", "O 114 (Ga3) 2.73 5.45 5.17 4.85 5.39 0.33", "Zn 69 (4 O) 2.74 -30.1 25.3 25.7 25.7 0.72", "O 128 (In3Ga) 2.84 -2.04 -2.46 -2.33 -2.55 0.28", "O 131 (GaZn2, was Ga2Zn2) 2.87 -3.44 -4.00 -3.78 -4.17 0.78", "O 103 (In2Zn) 3.06 4.56 4.65 4.36 4.83 0.29", "O 113 (In3Ga) 3.15 -2.22 -2.08 -1.96 -2.18 0.56", "O 122 (InGa2) 3.16 5.24 4.93 4.55 5.14 0.57", "O 116 (In2Zn, was In2Zn2) 3.19 3.34 4.33 3.98 4.58 0.58", "O 118 (In2Ga2, was InGa2) 3.20 3.42 2.72 2.55 2.84 0.94", "Zn 60 (5 O) 3.22 -22.1 -11.1 -11.4 -11.5 0.28", "In 17 (5 O) 3.37 -224 -189 -187 -200 0.53", "Ga 44 (4 O) 3.40 12.1 -19.3 -19.3 -20.2 0.96", "O 79 (In2Zn2) 3.70 2.44 2.11 2.01 2.21 0.85", "In 0 (6 O, was 5 O) 3.75 276 280 277 294 0.88", "O 89 (GaZn3) 3.76 -3.46 -3.31 -3.03 -3.48 0.70", "Ga 41 (6 O) 3.91 -7.5 8.9 8.9 9.2 0.75", "In 15 (5 O) 3.97 -144 -157 -155 -166 0.71"]}, "run_times": ["r²SCAN ground state, with core levels and field gradients, in VASP, 2 runs (167 to 168 atoms): 863 to 907 s each on 16 vCPUs (AMD EPYC).", "LAK ground state, with core levels and field gradients, in VASP (167 atoms): 720 s on 16 vCPUs (Intel Xeon).", "HSE06 ground state, with core levels and field gradients, in VASP (167 atoms): 3,254 s on 16 vCPUs (Intel Xeon)."]}